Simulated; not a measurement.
{"formula": "Cu2MnS3", "space_group": "Fdd2", "property": "plasma frequency and Fermi velocity", "method": {"name": "r²SCAN", "program": "The DFT code and BoltzTraP2 26.3.1", "known_error": "In our tests on 28 metals, its plasma frequencies missed the measured ones by 13% in the median and were mostly too high, most of all in the magnets Fe and FeSn, at 1.7 and 2.6 times the measured."}, "notes": ["The sums over the Fermi surface are at 300 K, without spin–orbit coupling. The plasma frequency is Drude's, unscreened. All electrons are taken to have one mean free path λ, which isn't calculated. Correlations that make electrons heavier are left out.", "These are the figures of the magnetic order that is given, and can change much with that order.", "The remaining notes are on the crystal's structure and ground state.", "Without a U, r²SCAN can turn an insulating sulfide or selenide with moments into a metal, as r²SCAN did GaV₄S₈ in our tests, though most such metals had no gap in HSE06 either.", "r²SCAN can give a metal moments that are too large, or that the real one lacks, and can choose the wrong order."], "caution": "Some of these results are doubtful; see the notes after them.", "structure": {"cell": {"a": 7.442, "b": 22.274, "c": 10.544}, "sites": [["Cu", "8a", 0, 0, 0], ["Cu", "8a", 0, 0, 0.4983], ["Cu", "16b", 0.0039, 0.1669, 0.4967], ["Mn", "16b", 0.004, 0.3321, 0.4978], ["S", "16b", -0.0046, 0.4178, 0.372], ["S", "16b", 0.0004, 0.2508, 0.8711], ["S", "16b", -0.0018, 0.0832, 0.3747]], "relaxed_in": "r²SCAN", "starting_structure": "a calculated one from the Alexandria database"}, "values": {"plasma_frequency_eV": 3.68, "rms_fermi_velocity_1e5_m_per_s": 4.55, "resistivity_times_mean_free_path_1e-16_ohm_m2": 17.5, "lowest_plasma_frequency_eV": 3.59, "highest_plasma_frequency_eV": 3.75, "resistivity_times_mean_free_path_along_best_axis_1e-16_ohm_m2": 17.2, "resistivity_times_mean_free_path_along_worst_axis_1e-16_ohm_m2": 18.2, "spin_polarisation_of_current_percent": 100}, "ground_state": {"method": "r²SCAN", "program": "dft", "energy_above_hull_meV_per_atom": 16, "magnetic_order": "ferrimagnetic"}, "notes_on_the_results": {"notes": ["The plasma frequency is 3.75 eV along b, 3.71 along a and 3.59 along c, with a root mean square of 3.68.", "The resistivity times λ is 17.2 × 10⁻¹⁶ Ω m² along b, 17.2 along a and 18.2 along c, with a harmonic mean of 17.5.", "The mean plasma frequency is 3.68 eV for the majority spin and 0.11 eV for the minority spin, which add in squares. In these sums the two spins have 0.45 and 0.01 states per eV and atom, with root-mean-square velocities of 4.60 and 0.93 × 10⁵ m/s. With one relaxation time, the current's spin polarisation is 100%, in favour of the majority spin.", "A check of the slopes at some points suggests that the interpolation makes the plasma frequency about 5% too low."]}, "run_times": {"this_property": ["r²SCAN single point with band energies, 102 runs (24 atoms, 240 k-points, spin-polarised): from 1.8 min (bands at 40 k-points) to 8.1 min (bands at 225 k-points) on 16 vCPUs (AMD EPYC), summing to 7.1 h.", "BoltzTraP2, band interpolation and Boltzmann transport, 5 runs (24 atoms): from 4 s (23 bands, 40 irreducible k-points) to 19 s (24 bands, 1,513 irreducible k-points) on 4 vCPUs (Intel Xeon), summing to 42 s.", "BoltzTraP2, band interpolation and Boltzmann transport, 2 runs (24 atoms, 24 bands): 1.9 min (4,450 irreducible k-points) and 11 min (12,830 irreducible k-points) on 32 vCPUs.", "Together these used 120 vCPU-hours."]}}